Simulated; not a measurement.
{"formula": "MgTe2", "space_group": "Pa-3", "property": "spin–orbit splittings at the band edges", "method": {"name": "r²SCAN with spin–orbit coupling", "program": "dft", "known_error": "In our tests on 11 semiconductors with no atom heavier than tellurium, r²SCAN's split-off energies were typically 5% under the measured ones (in Carrier and Wei, arXiv:cond-mat/0403409), while its gaps are usually too narrow, and its spin splittings have had only one test against measurement (Sakano et al., arXiv:1205.3005)."}, "notes": ["The bands, and so the gap, were made self-consistent with spin–orbit coupling, with no atom moved.", "The crystal has an inversion, which with time reversal keeps every level twofold, so no band's spins are split.", "The remaining notes are on the crystal's structure and ground state.", "The gap in r²SCAN+rVV10 is typically 20 to 30% too narrow, by our tests."], "structure": {"cell": {"a": 7.044}, "sites": [["Mg", "4a", 0, 0, 0], ["Te", "8c", 0.3868, 0.3868, 0.3868]], "relaxed_in": "r²SCAN+rVV10", "starting_structure": "a measured one from the Crystallography Open Database"}, "values": {"r²SCAN_gap_without_the_coupling_eV": 1.36, "r²SCAN_gap_with_the_coupling_eV": 1.29, "valence_top_at": "Γ", "conduction_bottom_at": "Γ", "valence_spin_splitting_meV": 0, "valence_spin_splitting_coefficient_α_eV_Å": 0, "conduction_spin_splitting_meV": 0, "conduction_spin_splitting_coefficient_α_eV_Å": 0}, "ground_state": {"method": "r²SCAN+rVV10", "program": "dft", "energy_above_hull_meV_per_atom": 0, "magnetic_order": "none"}, "notes_on_the_results": {"notes": ["Without the coupling, neither edge is a threefold level that lies clear of the other bands, so no split-off energy is given."]}, "run_times": {"this_property": ["r²SCAN single point, 2 runs (12 atoms): 3 s (32 k-points) and 4 s (108 k-points) on 4 vCPUs (AMD EPYC).", "r²SCAN single point with band energies, 2 runs (12 atoms, 32 k-points): 5 s (bands at 9 k-points) and 9 s (bands at 33 k-points) on 4 vCPUs (AMD EPYC).", "r²SCAN+SOC single point with band energies (12 atoms, 32 k-points, with a search for the band edges): 86 s on 16 vCPUs (AMD EPYC).", "Together these used 24 vCPU-minutes."]}}